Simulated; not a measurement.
{"series": "A molecule breaks one of a surface atom's bonds (the etchant: H₂O₂; the proton's relay: none; the surface: Si(110), with one H on each top Si atom; the site: 1; the atom's end groups: F; the atom's bonds to the solid: 3; the kind of bond: one to the solid)", "what_changes": "the bond", "about": "These values are gathered from the members' own records, and the series may have further members that aren't given here. A pair of members is compared in the methods that have both. The methods disagree on it if two put it in opposite orders, each by more than any stated margin, and it's otherwise too close to tell if one is within that margin. Signs are counted likewise. A percentage is null where the mean size is within the margin. Agreement between methods doesn't show that they're right.", "quantities": [{"quantity": "the reaction energy, in eV", "methods_and_checks": ["Plane-wave PAW DFT on slabs in VASP 6.6.1, with no zero-point terms. A learned potential proposed the structures, r²SCAN+rVV10 converged them, and any other method is a single point on those. Where 17 saddles from the same search were set against experiments, mostly for small molecules on silicon and metals, r²SCAN+rVV10's energy from the gas was off by 0.38 eV on average (70% of their mean size), and too low in 16. Against seven measured activation energies of eliminations from silanes, halodisilanes and germanes in the gas, r²SCAN+rVV10 with zero-point terms was off by 0.18 eV on average (8%), and missed our mark on the changes between like reactions (0.28 eV off, or about 100% of their mean size). On those molecules ωB97M-V (7%) and CCSD(T) (5%) met our marks. The highest step of one atom's removal didn't predict the measured activation energies of eight whole etches of Si and SiO₂, and missed our mark. Three of those, all by halogens or their atoms, had a stage for which no path to a stable product was found, and the other five were off by 0.8 eV on average (about 80%). These checks, and any counts of repeated searches, are from calculations in our DFT code, another code. The quickest 26 of 28 steps that were searched afresh in both codes had the same sort of outcome, though in one a search found only a part of the path. Their r²SCAN+rVV10 barriers and other energies differed by a mean 0.018 eV (under 2%), and by at most 0.05 eV but for two reaction energies (0.13 and 0.28 eV), whose searches probably found different products. The other 2 weren't compared. RPBE has no dispersion term, so can put a state that dispersion binds, as it does a large adsorbed molecule, far too high. The methods' agreement is therefore also counted without it."], "members": [{"member": "to *Si (a back bond)", "note": "Its own record lists a doubt. A search for the etchant's first reaction there has a record of its own.", "r²SCAN+rVV10": -4.86, "HSE06-D3(BJ)": -4.62, "rev-vdW-DF2": -4.53, "RPBE": -3.88}, {"member": "to *SiH (a chain bond)", "note": "Its own record lists a doubt. A search for the etchant's first reaction there has a record of its own.", "r²SCAN+rVV10": -4.27, "HSE06-D3(BJ)": -4.08, "rev-vdW-DF2": -3.91, "RPBE": -3.03}], "agreement": {"margin": 0.03, "all methods but RPBE": {"on_each_member's_sign": {"agree": 2, "disagree": 0}, "on_each_pair's_order": {"agree": 1, "disagree": 0}}, "all methods": {"on_each_member's_sign": {"agree": 2, "disagree": 0}, "on_each_pair's_order": {"agree": 1, "disagree": 0}}, "HSE06-D3(BJ) against r²SCAN+rVV10": {"on_each_member's_sign": {"agree": 2, "disagree": 0}, "on_each_pair's_order": {"agree": 1, "disagree": 0}, "mean_difference": 0.215, "mean_absolute_difference_as_percent_of_the_mean_size": 4.7, "mean_absolute_difference_in_changes_between_members_as_percent_of_their_mean_size": 8.5}, "rev-vdW-DF2 against r²SCAN+rVV10": {"on_each_member's_sign": {"agree": 2, "disagree": 0}, "on_each_pair's_order": {"agree": 1, "disagree": 0}, "mean_difference": 0.345, "mean_absolute_difference_as_percent_of_the_mean_size": 7.6, "mean_absolute_difference_in_changes_between_members_as_percent_of_their_mean_size": 5.1}, "RPBE against r²SCAN+rVV10": {"on_each_member's_sign": {"agree": 2, "disagree": 0}, "on_each_pair's_order": {"agree": 1, "disagree": 0}, "mean_difference": 1.11, "mean_absolute_difference_as_percent_of_the_mean_size": 24.3, "mean_absolute_difference_in_changes_between_members_as_percent_of_their_mean_size": 44.1}}}]}